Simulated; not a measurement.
{"material": "P6₃/mmc Pt₂Si₃(0001) on P2₁/m MoTe₂(001)", "family": "joints between two conductors", "design": {"substrate": "MoTe2 P2_1/m", "film": "Pt2Si3", "fit": 1}, "method": "One abrupt interface between two stoichiometric slabs in vacuum, at 0 K, with the film strained to the substrate. Indices are on the axes of each space group's standard setting. Each crystal was relaxed beforehand in r²SCAN+rVV10 in VASP. The learned potential PET-MAD ranked its faces and endings, and with D3 chose the arrangement, and but for magnetic metals and some other magnets set the film's thinning and inner displacements and each slab's far face, which DFT holds as they are. r²SCAN+rVV10 in our DFT code (PAW, 480 eV, dipole correction) relaxed up to 6 Å on each side of the interface, and the same atoms of each slab alone, for up to three pairs of endings. The values are those of the pair with the highest work of separation less the cost of its two cuts, which is the potential's less what the bare slabs gain in DFT.", "check_against_measurements": {"summary": "The works were compared with published values for 30 pairs. The 6 pairs of solid elements, whose values rest on estimated surface energies, were 0.27 J/m² off (root mean square), but the 24 of a metal on a carbide, nitride or boride, mostly measured as liquid drops and then raised by 28% (the median by which the solid metals' calculated surface energies exceed their liquids' measured surface tensions), were 1.3 J/m² too high on average, and their differences hardly beat predicting none (1.15 against 1.26 J/m²). The work functions of 41 faces, nearly all of elements, were 0.31 eV off, and 0.11 eV too low on average. Works between other compounds, and the distance, are unchecked. About a fifth of the library was added after this comparison: most of its magnets, ordered alloys and semimetals, every crystal of over 24 atoms, and those with Pr, Nd or a noble gas.", "properties": {"work of separation": {"bar": "missed, with an error in a change of 1.18 J/m², against a bar of 0.45 and 1.44 for predicting no change", "least_change_taken_as_resolved": "1.45 J/m²"}, "contact potential": {"bar": "missed, with an error in a change of 0.41 eV, against a bar of 0.30 and 0.82 for predicting no change", "least_change_taken_as_resolved": "0.45 eV"}}}, "warnings": ["Nothing tests how far the two crystals would react in time, or whether this interface could be grown. Other faces, endings or oxygen contents can give very different values."], "caution": "Some of these results are doubtful; see the notes after them.", "substrate": {"formula": "MoTe2", "space_group": "P2_1/m", "lattice_lengths_A": [6.331, 3.497, 14.167], "face": "(001)", "cells_in_the_ending": 1, "outer_planes_before_relaxing": "Te, Te at 0.6 Å, Mo₂ at 2.1 Å", "on_the_relaxed_bare_face": "each element's outermost atom lies at a depth of 0.0 Å for Te and 1.9 Å for Mo", "bare_work_function_eV": 4.76}, "film": {"formula": "Pt2Si3", "space_group": "P6_3/mmc", "lattice_lengths_A": [3.903, 3.903, 12.003], "face": "(0001)", "cells_in_the_ending": 1, "outer_planes_before_relaxing": "Pt, Si at 0.9 Å, Si at 2.4 Å", "on_the_relaxed_bare_face": "each element's outermost atom lies at a depth of 0.0 Å for Pt and 0.5 Å for Si", "note": "The lattice lengths are the unstrained crystal's, and the bare levels the strained film's.", "bare_work_function_eV": 4.63}, "fit": "10 cells of Pt₂Si₃(0001) on 6 of MoTe₂(001), with [1-100] along [010], in 132.8 Å² and 172 atoms; the film is strained by +3.5% and −2.7% in the plane and −0.2% along its normal", "values": {"work_of_separation_J_per_m2": 0.91, "shortest_distance_across_A": 2.67, "contact_potential_eV": -0.13}, "standard_errors": {"work_of_separation_J_per_m2": 0.02, "contact_potential_eV": 0.02, "shortest_distance_across_A": 0.01}, "definitions": {"work_of_separation_J_per_m2": "The energy to part the interface into two relaxed slabs, with the film still strained.", "shortest_distance_across_A": "The shortest distance between an atom of the substrate and one of the film.", "contact_potential_eV": "The film's work function less the substrate's, on the bare faces that join.", "standard_errors": "Rough allowances for tied endings, a field in a slab, charge in r²SCAN's bands or a semimetal's gap on the k-mesh. They aren't statistical, and leave out the method's own error."}, "search": ["the learned potential PET-MAD, with D3's dispersion, relaxed 48 placings of 6 pairs of endings, and has a work of separation of 1.04 J/m² for this one", "MoTe₂ ends, before relaxing and in one cell of its face, in Te, Te at 0.6 Å, Mo₂ at 2.1 Å", "Pt₂Si₃ ends, before relaxing and in one cell of its face, in Pt, Si at 0.9 Å, Si at 2.4 Å"], "other_endings": ["in the same DFT with MoTe₂ ending in another arrangement of the same planes, which ranks 0.05 J/m² behind: contact potential −0.09 eV and work of separation 0.87 J/m², with a bare work function of 4.72 eV for MoTe₂ and Pt–Te nearest across (its joined cell's furthest atom, of Pt, moved 0.41 Å)", "in the same DFT with Pt₂Si₃ ending in Si, Pt at 0.9 Å, Si at 2.2 Å, which ranks 0.30 J/m² behind: contact potential −0.29 eV and work of separation 0.54 J/m², with a bare work function of 4.47 eV for Pt₂Si₃ and Si–Te nearest across (its joined cell's furthest atom, of Pt, moved 0.62 Å; less sure, for a slab that may have changed form)", "another pair of endings ties with the first, in this ranking or in the potential's alone, so its values could have come first"], "bonding": "shortest distance across 2.67 Å (Pt–Te, the film's atom first); contacts within 1.17 times their covalent radii and 0.7 Å of both atoms' shortest: Pt–Te 7.5 per nm² at 2.67–3.13 Å", "structure": {"cell_A": [[6.995, 0.0, 0.0], [0.0, 18.992, 0.0], [0.0, 0.0, 38.4]], "symbols": "Te Te Mo Mo Te Te Te Te Mo Mo Te Te Te Te Mo Mo Te Te Te Te Mo Mo Te Te Te Te Mo Mo Te Te Te Te Mo Mo Te Te Te Te Mo Mo Te Te Te Te Mo Mo Te Te Te Te Mo Mo Te Te Te Te Mo Mo Te Te Te Te Mo Mo Te Te Te Te Mo Mo Te Te Si Pt Si Si Pt Si Pt Si Si Pt Si Pt Si Si Pt Si Pt Si Si Pt Si Pt Si Si Pt Si Pt Si Si Pt Si Pt Si Si Pt Si Pt Si Si Pt Si Pt Si Si Pt Si Pt Si Si Pt Si Pt Si Si Pt Si Pt Si Si Pt Si Pt Si Si Pt Si Pt Si Si Pt Si Pt Si Si Pt Si Pt Si Si Pt Si Pt Si Si Pt Si Pt Si Si Pt Si Pt Si Si Pt Si Pt Si Si Pt", "substrate_atoms": 72, "positions_from_the_learned_potential_A": [[0.88, 5.04, 7.51], [2.63, 1.9, 8.08], [2.63, 4.38, 9.46], [0.87, 0.33, 9.66], [0.88, 2.8, 11.01], [2.62, 6.0, 11.61], [2.64, 3.36, 14.53], [0.88, 6.53, 15.24], [0.96, 4.02, 16.55], [2.62, 1.69, 16.65], [2.73, 5.6, 18.08], [0.87, 2.28, 18.61], [0.88, 11.37, 7.51], [2.63, 8.23, 8.08], [2.63, 10.71, 9.46], [0.87, 6.66, 9.66], [0.88, 9.13, 11.01], [2.62, 12.33, 11.61], [2.64, 9.69, 14.56], [0.82, 12.8, 15.01], [0.76, 10.33, 16.43], [2.8, 8.04, 16.66], [2.6, 11.85, 17.9], [0.88, 8.64, 18.43], [0.88, 17.7, 7.51], [2.63, 14.56, 8.08], [2.63, 17.04, 9.46], [0.87, 12.99, 9.66], [0.88, 15.46, 11.01], [2.62, 18.66, 11.61], [2.6, 15.98, 14.45], [0.9, 0.19, 15.04], [0.94, 16.72, 16.44], [2.43, 14.37, 16.6], [2.69, 18.21, 18.05], [0.81, 15.14, 18.6], [4.38, 5.04, 7.51], [6.12, 1.9, 8.08], [6.12, 4.38, 9.46], [4.37, 0.33, 9.66], [4.37, 2.8, 11.01], [6.12, 6.0, 11.61], [6.17, 3.39, 14.58], [4.35, 6.46, 15.04], [4.37, 4.02, 16.49], [6.15, 1.71, 16.64], [6.19, 5.47, 18.1], [4.38, 2.35, 18.53], [4.38, 11.37, 7.51], [6.12, 8.23, 8.08], [6.12, 10.71, 9.46], [4.37, 6.66, 9.66], [4.37, 9.13, 11.01], [6.12, 12.33, 11.61], [6.1, 9.59, 14.5], [4.36, 12.87, 15.16], [4.49, 10.37, 16.49], [5.9, 7.98, 16.69], [6.23, 11.92, 18.06], [4.3, 8.82, 18.71], [4.38, 17.7, 7.51], [6.12, 14.56, 8.08], [6.12, 17.04, 9.46], [4.37, 12.99, 9.66], [4.37, 15.46, 11.01], [6.12, 18.66, 11.61], [6.09, 16.05, 14.55], [4.37, 0.17, 15.08], [4.28, 16.68, 16.42], [6.25, 14.36, 16.62], [6.11, 18.2, 17.9], [4.3, 14.96, 18.42], [1.24, 18.05, 30.89], [3.5, 18.05, 30.1], [2.27, 0.96, 29.17], [3.5, 18.06, 27.61], [2.27, 0.96, 26.77], [1.04, 18.07, 25.33], [2.33, 1.05, 24.06], [3.4, 18.11, 23.16], [2.47, 1.26, 21.63], [3.22, 18.16, 20.82], [1.24, 2.86, 30.89], [3.5, 2.86, 30.1], [2.27, 4.76, 29.17], [3.5, 2.86, 27.61], [2.27, 4.76, 26.77], [1.05, 2.88, 25.48], [2.09, 4.81, 24.05], [3.53, 3.04, 23.34], [1.88, 4.7, 21.54], [3.72, 3.2, 21.03], [4.74, 0.96, 30.89], [0.01, 0.96, 30.1], [5.77, 2.86, 29.17], [0.0, 0.96, 27.61], [5.77, 2.86, 26.77], [4.54, 0.99, 25.5], [5.83, 2.83, 24.07], [0.04, 0.88, 23.3], [5.95, 2.7, 21.65], [0.2, 0.8, 20.99], [1.24, 6.66, 30.89], [3.5, 6.66, 30.1], [2.27, 8.56, 29.17], [3.5, 6.66, 27.61], [2.27, 8.56, 26.77], [1.01, 6.69, 25.46], [2.32, 8.53, 24.06], [3.49, 6.58, 23.25], [2.45, 8.35, 21.6], [3.56, 6.29, 20.94], [4.74, 4.76, 30.89], [0.01, 4.76, 30.1], [5.77, 6.66, 29.17], [0.0, 4.76, 27.61], [5.77, 6.66, 26.77], [4.52, 4.78, 25.33], [5.74, 6.76, 24.08], [6.84, 4.83, 23.2], [5.79, 6.95, 21.61], [6.6, 4.86, 20.86], [1.24, 10.46, 30.89], [3.5, 10.46, 30.1], [2.27, 12.36, 29.17], [3.5, 10.46, 27.61], [2.27, 12.36, 26.77], [1.02, 10.46, 25.37], [2.22, 12.4, 24.05], [3.4, 10.49, 23.23], [2.21, 12.48, 21.56], [3.33, 10.47, 20.89], [4.74, 8.56, 30.89], [0.01, 8.56, 30.1], [5.77, 10.46, 29.17], [0.0, 8.56, 27.61], [5.77, 10.46, 26.77], [4.53, 8.59, 25.49], [5.68, 10.54, 24.07], [0.02, 8.67, 23.33], [5.61, 10.45, 21.63], [0.21, 8.79, 21.02], [1.24, 14.26, 30.89], [3.5, 14.25, 30.1], [2.27, 16.15, 29.17], [3.5, 14.26, 27.61], [2.27, 16.16, 26.77], [1.05, 14.29, 25.46], [2.25, 16.18, 24.09], [3.51, 14.26, 23.29], [2.37, 16.1, 21.67], [3.68, 14.26, 20.96], [4.74, 12.36, 30.89], [0.01, 12.35, 30.1], [5.77, 14.25, 29.17], [0.0, 12.36, 27.61], [5.77, 14.26, 26.77], [4.54, 12.39, 25.41], [5.82, 14.32, 24.06], [6.97, 12.37, 23.2], [5.97, 14.33, 21.6], [6.91, 12.27, 20.86], [4.74, 16.15, 30.89], [0.01, 16.15, 30.1], [5.77, 18.05, 29.17], [0.0, 16.16, 27.61], [5.77, 18.06, 26.77], [4.53, 16.16, 25.42], [5.64, 18.09, 24.06], [6.97, 16.27, 23.31], [5.57, 18.09, 21.52], [0.11, 16.32, 20.98]], "relaxed_positions_A": [[0.88, 5.04, 7.51], [2.63, 1.9, 8.08], [2.63, 4.38, 9.46], [0.87, 0.33, 9.66], [0.88, 2.8, 11.01], [2.62, 6.0, 11.61], [2.62, 3.32, 14.6], [0.88, 6.46, 15.24], [0.9, 3.97, 16.59], [2.58, 1.63, 16.69], [2.7, 5.56, 18.12], [0.85, 2.23, 18.65], [0.88, 11.37, 7.51], [2.63, 8.23, 8.08], [2.63, 10.71, 9.46], [0.87, 6.66, 9.66], [0.88, 9.13, 11.01], [2.62, 12.33, 11.61], [2.64, 9.64, 14.61], [0.87, 12.75, 15.16], [0.86, 10.28, 16.54], [2.71, 8.0, 16.73], [2.65, 11.78, 18.11], [0.84, 8.6, 18.55], [0.88, 17.7, 7.51], [2.63, 14.56, 8.08], [2.63, 17.04, 9.46], [0.87, 12.99, 9.66], [0.88, 15.46, 11.01], [2.62, 18.66, 11.61], [2.62, 15.94, 14.58], [0.86, 0.11, 15.14], [0.87, 16.62, 16.52], [2.57, 14.3, 16.71], [2.67, 18.16, 18.12], [0.82, 15.02, 18.63], [4.38, 5.04, 7.51], [6.12, 1.9, 8.08], [6.12, 4.38, 9.46], [4.37, 0.33, 9.66], [4.37, 2.8, 11.01], [6.12, 6.0, 11.61], [6.15, 3.34, 14.62], [4.37, 6.43, 15.15], [4.36, 3.96, 16.54], [6.13, 1.66, 16.7], [6.16, 5.46, 18.15], [4.32, 2.3, 18.58], [4.38, 11.37, 7.51], [6.12, 8.23, 8.08], [6.12, 10.71, 9.46], [4.37, 6.66, 9.66], [4.37, 9.13, 11.01], [6.12, 12.33, 11.61], [6.11, 9.61, 14.6], [4.36, 12.76, 15.19], [4.4, 10.28, 16.57], [6.02, 7.97, 16.72], [6.19, 11.87, 18.14], [4.34, 8.66, 18.73], [4.38, 17.7, 7.51], [6.12, 14.56, 8.08], [6.12, 17.04, 9.46], [4.37, 12.99, 9.66], [4.37, 15.46, 11.01], [6.12, 18.66, 11.61], [6.12, 15.95, 14.57], [4.36, 0.11, 15.16], [4.36, 16.62, 16.52], [6.13, 14.31, 16.7], [6.13, 18.17, 18.03], [4.34, 14.93, 18.58], [0.66, 18.06, 31.02], [2.92, 18.06, 30.24], [1.69, 0.97, 29.31], [2.92, 18.06, 27.74], [1.69, 0.97, 26.9], [1.02, 18.06, 25.36], [2.39, 0.97, 24.24], [3.59, 18.06, 23.35], [2.32, 1.0, 21.81], [3.38, 18.06, 20.95], [0.66, 2.87, 31.02], [2.92, 2.86, 30.24], [1.69, 4.76, 29.31], [2.92, 2.87, 27.74], [1.69, 4.77, 26.9], [1.04, 2.87, 25.38], [2.34, 4.77, 24.2], [3.59, 2.89, 23.45], [2.11, 4.67, 21.71], [3.56, 2.88, 21.11], [4.15, 0.97, 31.02], [-0.57, 0.96, 30.24], [5.19, 2.87, 29.31], [-0.58, 0.97, 27.74], [5.19, 2.87, 26.9], [4.54, 0.97, 25.37], [5.89, 2.87, 24.24], [0.1, 0.94, 23.43], [5.82, 2.85, 21.82], [0.04, 0.93, 21.08], [0.66, 6.66, 31.02], [2.92, 6.66, 30.24], [1.69, 8.56, 29.31], [2.92, 6.67, 27.74], [1.69, 8.57, 26.9], [1.01, 6.67, 25.37], [2.4, 8.56, 24.24], [3.57, 6.64, 23.37], [2.36, 8.51, 21.8], [3.43, 6.51, 21.0], [4.15, 4.77, 31.02], [-0.57, 4.76, 30.24], [5.19, 6.66, 29.31], [-0.58, 4.77, 27.74], [5.19, 6.67, 26.9], [4.5, 4.76, 25.36], [5.86, 6.67, 24.22], [7.04, 4.78, 23.34], [5.71, 6.78, 21.76], [6.8, 4.84, 20.95], [0.66, 10.46, 31.02], [2.92, 10.46, 30.24], [1.69, 12.36, 29.31], [2.92, 10.47, 27.74], [1.69, 12.37, 26.9], [1.02, 10.46, 25.35], [2.35, 12.36, 24.21], [3.55, 10.47, 23.36], [2.19, 12.46, 21.73], [3.37, 10.54, 20.98], [4.15, 8.56, 31.02], [-0.57, 8.56, 30.24], [5.19, 10.46, 29.31], [-0.58, 8.57, 27.74], [5.19, 10.47, 26.9], [4.54, 8.57, 25.38], [5.85, 10.47, 24.21], [0.1, 8.58, 23.45], [5.66, 10.41, 21.75], [0.09, 8.62, 21.11], [0.66, 14.26, 31.02], [2.92, 14.26, 30.24], [1.69, 16.16, 29.31], [2.92, 14.26, 27.74], [1.69, 16.16, 26.9], [1.06, 14.27, 25.37], [2.39, 16.17, 24.24], [3.61, 14.25, 23.46], [2.3, 16.15, 21.82], [3.6, 14.3, 21.11], [4.15, 12.36, 31.02], [-0.57, 12.36, 30.24], [5.19, 14.26, 29.31], [-0.58, 12.37, 27.74], [5.19, 14.27, 26.9], [4.51, 12.37, 25.37], [5.91, 14.25, 24.25], [7.07, 12.34, 23.36], [5.86, 14.23, 21.82], [6.89, 12.27, 20.97], [4.15, 16.16, 31.02], [-0.57, 16.16, 30.24], [5.19, 18.06, 29.31], [-0.58, 16.16, 27.74], [5.19, 18.06, 26.9], [4.55, 16.16, 25.37], [5.86, 18.06, 24.21], [7.09, 16.18, 23.44], [5.69, 18.05, 21.71], [0.03, 16.16, 21.08]], "largest_force_eV_per_A": 0.075}, "notes_on_the_results": {"warnings": ["MoTe₂ has few states at its Fermi level, which its faces, strain or doping can therefore move, and it's calculated without spin–orbit coupling.", "In the joined cell, through much of the slab of Pt₂Si₃, some distances between neighbours have changed by about 0.5 Å beyond any strain, so it may no longer have the structure that is named."]}, "run_times": ["structure search with the learned potential PET-MAD and D3 (172 atoms): 377 s on 16 vCPUs (AMD EPYC).", "r²SCAN+rVV10 relaxation of a slab in our DFT code, 7 runs (72 to 172 atoms): 129 to 1,961 s each on 16 vCPUs (AMD EPYC, Intel Xeon).", "r²SCAN+rVV10 single point of a slab in our DFT code, 3 runs (172 atoms): 369 to 720 s each on 60 vCPUs (AMD EPYC, Intel Xeon).", "r²SCAN+rVV10 single point of a slab in our DFT code, 4 runs (72 to 100 atoms): 240 to 342 s each on 16 vCPUs (Intel Xeon)."]}